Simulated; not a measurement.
{"material": "amorphous In₅₂Zn₃₆Sn₁₂ oxide", "family": "amorphous oxide semiconductors", "design": {"base": "In", "second": "Zn", "second_percent": 36, "third": "Sn", "third_percent": 12, "fourth": null, "fourth_percent": 0}, "nominal_atomic_percent": {"In": 21.85, "O": 57.98, "Sn": 5.04, "Zn": 15.13}, "method": "One cell of this glass, which learned potentials quenched from the melt and DFT then relaxed. One cell's values scatter about the glass's. Springs kept the hot anions from pairing. So fast a quench leaves more disorder than a real glass has, and the composition may really crystallise or unmix. VASP then calculated the cells in r²SCAN+rVV10 at one k-point, without spin. A cell counts as relaxed if no force is over 0.15 eV/Å. A learned potential proposes how the ions follow a strain or a field, and directions in which it slides are pinned. That can leave one cell's modulus a fifth too high. The moduli are Voigt's averages, an upper bound. Neighbours are counted within 1.32 times the cation's usual distance to its three nearest anions, and their means are over the cations. The mean bond length averages each kind of bond's median. The formation energy is from the elements' crystals and molecules, whose runs had their own cutoff and k-meshes, with no correction. The electrons' responses are plain r²SCAN's. ε∞ is from our DFT code, by perturbation theory on a 3×3×3 mesh, with the cells as VASP had relaxed them. The ions' part of κ is VASP's, with Born charges from a finite field at one k-point. The spectrum is VASP's, of independent electrons on a 3×3×3 mesh, with the empty bands raised by HSE06's shift. Tauc's line is fitted where α is 30,000 to 200,000 per cm, and no gap is given where it ends well below the cells' lowest transitions. The index is at 633 nm, from our DFT code's ε∞, with that spectrum's dispersion.", "check_against_measurements": {"summary": "Against measurements on dense films and bulk glasses of oxides and oxynitrides, this method's mean error, and its root-mean-square error in a change, were: density 1% low and 5% (45 cases); Young's modulus 18% low and 21% (29 cases); index 1% high and 3% (34 cases); dielectric constant κ 3% low and 37% (76 cases); Tauc gap 13% low and 23% (31 cases, and 1 with no value). Over amorphous materials of all sorts, they were 1% high and 2% for 50 bond lengths, and 1% high and 13% for 53 coordination numbers. No formation energy or thermal conductivity was compared. Those cases had ε∞ from VASP's finite field at one k-point, so the index and κ with our DFT code's ε∞ haven't been compared with measurements.", "properties": {"density": {"bar": "met", "least_change_taken_as_resolved": "12%"}, "Young's modulus": {"bar": "missed, with an error in a change of 21% (23% among films), against a bar of 11% and 64% for predicting no change", "least_change_taken_as_resolved": "26%"}, "refractive index": {"bar": "missed, with an error in a change of 4.1% among films, against a bar of 3.5% and 19% for predicting no change", "least_change_taken_as_resolved": "7%"}, "dielectric constant κ": {"bar": "missed, with an error in a change of 37% (45% among films), against a bar of 15% and 90% for predicting no change", "least_change_taken_as_resolved": "57%"}, "mean bond length": {"bar": "missed, with an error in a change of 2.7% among films, against a bar of 2% and 22% for predicting no change", "least_change_taken_as_resolved": "4%"}, "mean coordination number": {"bar": "missed, with an error in a change of 13% (15% among films), against a bar of 10% and 69% for predicting no change", "least_change_taken_as_resolved": "17%"}}}, "atoms_in_the_cell": {"In": 22, "O": 59, "Sn": 5, "Zn": 16}, "density_g_per_cm3": 6.488, "youngs_modulus_gpa": 114.13, "mean_coordination": 5.14, "mean_bond_length_angstrom": 2.102, "formation_energy_ev_per_atom": -1.71, "static_dielectric_constant": 14.132, "refractive_index": 2.196, "bulk_modulus_gpa": 111.551, "shear_modulus_gpa": 42.923, "electronic_dielectric_constant": 4.479, "hse06_gap_between_levels_at_gamma_ev": 2.115, "failures": [], "structure_from_the_learned_potential": {"cubic_cell_side_angstrom": 10.966, "positions_angstrom": {"In": [[10.558, 2.285, 0.23], [9.654, 10.568, 6.816], [9.342, 10.022, 0.679], [10.316, 7.421, 8.165], [7.827, 2.317, 6.481], [9.893, 1.087, 3.438], [4.228, 8.867, 2.712], [4.486, 8.391, 8.644], [0.271, 2.625, 8.008], [10.342, 4.595, 5.697], [3.36, 3.128, 0.095], [7.394, 8.026, 7.036], [4.674, 6.84, 5.632], [7.267, 10.293, 4.267], [2.559, 5.618, 8.156], [6.647, 0.907, 1.282], [4.956, 3.554, 7.465], [1.428, 3.187, 2.815], [1.852, 8.017, 10.712], [6.978, 7.111, 2.577], [1.696, 6.456, 3.149], [10.149, 8.03, 4.794]], "O": [[5.074, 7.17, 1.609], [0.094, 10.405, 4.346], [5.701, 5.713, 3.992], [3.87, 4.982, 6.454], [3.554, 4.008, 9.107], [2.956, 1.121, 10.353], [7.366, 4.708, 2.12], [3.593, 6.956, 9.816], [10.92, 3.878, 9.648], [6.105, 3.116, 5.625], [10.942, 1.086, 9.544], [1.385, 3.469, 0.771], [1.858, 6.366, 1.081], [5.971, 2.304, 2.9], [8.925, 6.72, 3.295], [3.203, 7.424, 7.144], [6.595, 5.52, 10.27], [10.84, 0.302, 1.568], [3.175, 2.019, 5.059], [8.629, 0.824, 5.169], [2.85, 10.406, 6.408], [2.814, 10.69, 3.668], [8.179, 0.039, 2.485], [8.603, 3.934, 4.408], [0.167, 4.997, 3.727], [9.872, 6.52, 6.242], [2.803, 4.634, 3.573], [4.95, 10.849, 2.012], [8.787, 6.248, 9.014], [1.25, 4.185, 6.786], [3.358, 7.428, 4.011], [6.895, 3.376, 8.224], [0.58, 2.125, 4.366], [2.333, 9.38, 9.111], [5.442, 8.869, 6.522], [8.461, 9.078, 5.495], [6.129, 8.669, 3.682], [3.108, 1.969, 2.073], [5.552, 0.345, 4.939], [8.155, 8.152, 1.007], [10.752, 8.601, 0.05], [7.824, 0.078, 10.661], [6.542, 8.184, 9.092], [5.795, 2.077, 10.712], [9.525, 3.303, 7.055], [0.315, 8.036, 3.034], [0.479, 0.812, 6.902], [5.238, 10.386, 8.679], [7.96, 0.7, 7.879], [9.951, 5.527, 0.863], [2.572, 9.334, 1.338], [0.952, 6.556, 9.199], [4.658, 4.432, 1.015], [6.437, 6.245, 6.796], [8.893, 9.076, 8.204], [10.064, 2.877, 2.215], [4.43, 1.594, 7.591], [8.48, 3.017, 10.791], [0.131, 8.837, 6.684]], "Sn": [[1.63, 0.559, 5.211], [4.759, 10.811, 6.697], [9.367, 4.759, 2.645], [6.634, 3.944, 3.92], [4.301, 1.235, 3.549]], "Zn": [[1.946, 8.888, 7.177], [7.121, 5.311, 8.349], [6.59, 3.898, 0.423], [2.668, 3.868, 5.424], [7.637, 1.914, 9.45], [4.668, 1.087, 9.453], [0.799, 5.206, 10.891], [7.63, 7.222, 10.376], [9.185, 4.696, 10.068], [10.036, 7.404, 1.466], [7.271, 10.066, 9.065], [4.301, 5.512, 2.589], [1.526, 0.069, 9.412], [1.08, 9.881, 2.621], [3.105, 0.206, 1.073], [4.84, 6.091, 10.904]]}}, "structure_relaxed_by_dft": {"cubic_cell_side_angstrom": 10.935, "positions_angstrom": {"In": [[10.53, 2.272, 0.234], [9.628, 10.55, 6.804], [9.329, 10.001, 0.656], [10.294, 7.417, 8.168], [7.791, 2.317, 6.447], [9.861, 1.089, 3.43], [4.213, 8.847, 2.698], [4.476, 8.369, 8.62], [0.271, 2.617, 7.996], [10.307, 4.586, 5.697], [3.363, 3.114, 0.097], [7.397, 7.988, 7.023], [4.671, 6.827, 5.606], [7.254, 10.256, 4.252], [2.549, 5.601, 8.127], [6.636, 0.905, 1.271], [4.939, 3.547, 7.445], [1.433, 3.176, 2.81], [1.854, 7.995, 10.672], [6.963, 7.098, 2.567], [1.68, 6.44, 3.139], [10.125, 8.007, 4.785]], "O": [[5.066, 7.167, 1.597], [0.086, 10.373, 4.343], [5.69, 5.712, 3.985], [3.863, 4.976, 6.435], [3.539, 3.994, 9.085], [2.914, 1.129, 10.306], [7.344, 4.701, 2.114], [3.58, 6.929, 9.778], [10.874, 3.862, 9.624], [6.06, 3.104, 5.599], [10.874, 1.062, 9.515], [1.382, 3.45, 0.768], [1.856, 6.353, 1.078], [5.969, 2.291, 2.885], [8.893, 6.702, 3.305], [3.206, 7.401, 7.115], [6.582, 5.5, 10.247], [10.822, 0.307, 1.557], [3.174, 2.013, 5.038], [8.604, 0.825, 5.152], [2.856, 10.378, 6.391], [2.812, 10.645, 3.658], [8.167, 0.027, 2.469], [8.569, 3.909, 4.413], [0.163, 4.995, 3.731], [9.833, 6.509, 6.241], [2.793, 4.626, 3.565], [4.941, 10.811, 1.988], [8.767, 6.236, 8.993], [1.243, 4.183, 6.78], [3.34, 7.41, 3.996], [6.879, 3.364, 8.196], [0.578, 2.122, 4.365], [2.344, 9.35, 9.078], [5.451, 8.848, 6.504], [8.443, 9.051, 5.487], [6.102, 8.64, 3.683], [3.103, 1.96, 2.065], [5.546, 0.344, 4.919], [8.142, 8.146, 1.012], [10.721, 8.577, 0.004], [7.802, 0.086, 10.623], [6.522, 8.141, 9.066], [5.749, 2.079, 10.696], [9.499, 3.272, 7.035], [0.305, 8.019, 3.013], [0.499, 0.804, 6.904], [5.227, 10.355, 8.674], [7.916, 0.69, 7.834], [9.925, 5.509, 0.867], [2.565, 9.299, 1.321], [0.952, 6.533, 9.177], [4.638, 4.425, 1.028], [6.424, 6.216, 6.768], [8.879, 9.06, 8.203], [10.026, 2.87, 2.215], [4.416, 1.591, 7.571], [8.443, 2.988, 10.782], [0.13, 8.817, 6.666]], "Sn": [[1.632, 0.555, 5.2], [4.765, 10.784, 6.683], [9.337, 4.749, 2.65], [6.604, 3.937, 3.904], [4.296, 1.224, 3.53]], "Zn": [[1.948, 8.853, 7.134], [7.102, 5.298, 8.332], [6.557, 3.881, 0.426], [2.663, 3.859, 5.412], [7.618, 1.903, 9.415], [4.642, 1.078, 9.431], [0.8, 5.188, 10.855], [7.614, 7.201, 10.361], [9.141, 4.68, 10.055], [10.017, 7.387, 1.452], [7.247, 10.034, 9.039], [4.279, 5.514, 2.588], [1.509, 0.067, 9.345], [1.081, 9.853, 2.612], [3.077, 0.203, 1.048], [4.823, 6.077, 10.877]]}}, "run_times": ["r²SCAN response to a field in our DFT code, 4 runs (100 to 102 atoms): 27 to 35 s each on one H100."]}